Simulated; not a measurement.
{"material": "amorphous SiO₂/largely crystalline HfO₂ with an oxide layer of 50% Lu and 50% Ti", "family": "dipole layers between amorphous silica and largely crystalline hafnia", "design": {"dopant": "Lu", "codopant": "Ti", "share": 50}, "added_cations_1e14_per_cm2": {"Lu": 3.63, "Ti": 3.63}, "method": "Learned potentials made this structure. NEP89 quenched the two films, and PET-MAD relaxed them, and then, with every mass set to 25 u, melted the middle of the stack at 5000 K, held it at 3200 K for 4.5 ps, cooled it to 1400 K in 9 ps and then to 100 K, and relaxed it. r²SCAN at 500 eV (PAW, Γ point, dipole correction) then relaxed it for up to 12 steps, towards 0.12 eV/Å. Atoms tagged 0 stayed where the potentials put them, and those tagged 2 moved as one body. The undoped stacks' and crystalline oxides' values were calculated beforehand in the DFT code, with the same PAW files. A threshold shift is the vacuum step of a blank, which is the same stack with a layer of HfO₂, less this stack's.", "check_against_measurements": "This method missed its check: for six elements, differences between mean shifts were 0.32 V off, where 0.25 was allowed and predicting no change gives 0.44. That supports a large change's direction, and not its size. The other quantities are unchecked. No measured shift was compared for Lu. Measured with Ti alone, in other stacks: about +0.25 V for 1 nm of its oxide (Maeng et al., Applied Physics Letters 96, 082905, 2010).", "limits": "There is no silicon channel, gate metal or fixed charge, and the layer was put at the interface by hand. The potentials have no explicit long-range electrostatics. PET-MAD's energies favour large dipoles more than r²SCAN's do, so it probably exaggerates differences between layers. The slab's free faces can set its gap. The melt's height is fixed by an assumed volume for each oxide, which the added thickness mostly repeats.", "note": "This is one small glass. Its step scatters from glass to glass by 0.6 to 1.2 V, depending on the layer, so only the mean of many is a prediction. A state's shares are as the DFT code divides it among the atoms, and another division would give other shares.", "zero_of_the_shifts": "The blank only adds HfO₂ to HfO₂, which should shift nothing, yet its vacuum step lies 0.26 ± 0.05 V from that of the stack with no layer, for an unknown cause. So the zero of these shifts is unsure by about that much, and those from the blank were mostly more negative than the measured ones. This layer's mean shift is negative from the blank and positive from the stack with no layer, so the calculation doesn't show which way it moves a threshold.", "threshold_shift_of_all_cells_V": {"mean": -0.128, "standard_error": 0.069, "cells": 127, "mean_from_the_stack_with_no_layer": 0.135}, "r2SCAN": {"vacuum_step_hafnia_less_silica_eV": -3.109, "slab_gap_eV": 2.157, "highest_filled_state_shares": {"O": 0.89, "Si": 0.03, "Hf": 0.0, "Ti": 0.0, "Lu": 0.08}, "lowest_empty_state_shares": {"O": 0.22, "Si": 0.0, "Hf": 0.05, "Ti": 0.73, "Lu": 0.0}, "threshold_shift_V": 2.018, "largest_force_left_eV_per_angstrom": 0.676, "dopants": {"Lu": {"effective_coordination_number": 5.18, "oxygen_bond_angstrom": 2.178, "share_of_its_oxygens_on_Si": 0.33, "share_of_its_oxygens_on_Hf": 0.67}, "Ti": {"effective_coordination_number": 4.22, "oxygen_bond_angstrom": 1.851, "share_of_its_oxygens_on_Si": 0.31, "share_of_its_oxygens_on_Hf": 0.62}}, "Si_O_Si_bridges": 42, "oxygens_on_one_Si": 12, "O_O_bonds": 0}, "structure_from_the_learned_potentials": {"cell_angstrom": [10.5, 10.5, 29.0], "elements": "O O O Si O O Si Si O O O O O O Si O O Si Si O O O Si O O Si Si Si Si O O O Si Si O O O O O O O O O Si O Si O O O O O O Si Si Si O Si O Si O Si O O Si O Si Si O O O O O O O Hf Hf O O O Hf O O O Hf O Hf Hf O O O O Hf O Hf O O Hf O Hf O Hf O O Hf O Hf O O O O O O Hf O O O O Hf Hf Hf O O O O O Hf O Hf O O O Hf Hf Hf O O Hf O Hf O O O O O O Ti O O O O O O O O O Ti Lu O O Ti O Lu Lu Ti Lu O", "tags": "0101010001001100011110011111000000101000011100110011001110000000111100112121111221111222211111112111122221221222211122112221111212112112212211211111111111111111111111", "positions_angstrom": [[1.491, 1.993, 8.746], [3.13, 5.649, 12.216], [9.067, 2.102, 5.24], [5.973, 8.929, 14.405], [9.126, 8.83, 7.398], [4.353, 7.668, 16.533], [10.117, 4.784, 8.122], [3.852, 3.66, 6.409], [1.049, 8.034, 7.465], [4.957, 8.446, 10.263], [8.272, 7.332, 5.398], [5.706, 0.946, 7.967], [7.56, 2.22, 9.552], [0.311, 10.26, 8.305], [5.2, 6.271, 7.024], [8.322, 10.027, 5.203], [3.523, 3.583, 7.969], [0.733, 0.727, 9.481], [2.239, 4.381, 11.734], [2.23, 4.18, 10.136], [0.703, 4.722, 12.132], [2.605, 4.09, 5.497], [10.39, 8.672, 8.4], [1.69, 10.325, 10.461], [10.076, 8.989, 14.988], [8.587, 1.909, 10.764], [6.788, 2.412, 12.959], [9.809, 4.724, 11.289], [1.323, 4.971, 5.872], [8.034, 4.657, 5.594], [4.728, 7.453, 6.018], [4.507, 6.543, 8.471], [7.152, 0.854, 8.718], [3.943, 8.838, 6.314], [2.524, 7.755, 10.03], [4.949, 4.838, 6.32], [10.038, 5.035, 9.714], [9.481, 3.463, 7.418], [6.614, 1.457, 5.522], [8.233, 0.871, 7.499], [0.058, 4.29, 5.132], [7.248, 10.194, 9.776], [4.82, 7.823, 13.909], [3.93, 7.919, 9.185], [1.112, 4.947, 7.5], [1.286, 8.006, 5.852], [9.907, 1.071, 10.366], [3.848, 2.185, 10.135], [4.82, 10.1, 5.887], [6.773, 6.34, 7.285], [9.207, 3.26, 11.324], [0.014, 8.268, 9.968], [9.26, 3.594, 5.801], [5.319, 1.043, 6.377], [2.759, 2.954, 9.212], [7.549, 6.046, 16.633], [4.138, 2.151, 11.744], [9.29, 6.03, 7.483], [9.034, 8.709, 5.773], [0.013, 8.662, 5.124], [8.076, 6.075, 6.401], [2.578, 8.879, 5.464], [1.52, 6.485, 5.375], [8.101, 0.973, 5.876], [6.931, 8.122, 15.453], [1.44, 8.722, 10.735], [8.081, 5.114, 13.561], [8.753, 5.636, 12.15], [3.565, 8.89, 7.893], [4.25, 2.17, 5.981], [5.51, 2.998, 12.148], [10.209, 1.777, 15.843], [6.852, 5.324, 23.17], [5.37, 5.382, 17.796], [4.14, 5.562, 23.27], [2.103, 8.467, 19.405], [0.358, 7.477, 19.824], [5.688, 2.084, 17.579], [9.043, 5.822, 18.895], [4.256, 1.659, 23.309], [8.164, 0.21, 23.312], [4.106, 10.132, 18.161], [0.198, 5.784, 16.804], [8.792, 7.725, 19.564], [2.482, 5.261, 17.878], [6.921, 7.252, 22.483], [1.358, 3.518, 21.7], [5.218, 7.274, 23.702], [10.438, 3.442, 23.289], [9.399, 0.86, 18.449], [3.939, 7.494, 19.219], [2.068, 5.484, 15.953], [6.755, 9.459, 13.168], [3.833, 1.774, 18.083], [8.192, 1.353, 20.991], [3.933, 5.475, 14.971], [9.514, 9.032, 23.105], [2.248, 6.105, 20.257], [3.956, 5.293, 19.273], [2.321, 9.985, 15.337], [0.515, 1.784, 18.992], [7.98, 8.01, 23.876], [8.267, 6.134, 21.338], [9.13, 5.061, 22.863], [5.647, 1.908, 21.876], [9.759, 3.724, 16.152], [2.67, 2.068, 22.227], [4.85, 5.349, 21.455], [4.03, 3.295, 19.349], [2.286, 4.974, 22.706], [2.934, 10.451, 23.469], [8.439, 8.965, 21.394], [6.342, 3.83, 21.721], [10.368, 3.553, 18.068], [3.276, 9.326, 21.078], [7.997, 3.426, 17.156], [10.213, 6.721, 23.349], [4.129, 8.888, 22.939], [5.353, 8.846, 19.463], [5.793, 6.401, 15.749], [4.587, 3.609, 23.784], [5.448, 10.469, 23.429], [7.975, 3.249, 22.768], [1.392, 3.703, 15.39], [1.443, 10.446, 19.698], [7.326, 4.924, 18.244], [3.791, 1.793, 16.007], [9.341, 1.753, 22.646], [6.958, 3.708, 19.856], [0.162, 0.304, 23.256], [6.266, 0.105, 19.766], [1.779, 1.625, 15.366], [6.784, 0.069, 21.803], [0.589, 5.286, 18.999], [1.507, 3.532, 19.751], [2.833, 7.302, 23.165], [1.643, 0.172, 21.736], [6.807, 7.577, 19.216], [1.25, 6.779, 21.958], [5.754, 8.723, 21.536], [0.308, 1.75, 21.128], [0.024, 5.077, 21.233], [0.792, 8.748, 22.072], [1.914, 7.052, 14.632], [6.327, 1.744, 14.354], [1.068, 9.445, 13.992], [6.716, 5.798, 14.034], [7.816, 3.524, 13.491], [5.078, 9.959, 15.367], [7.632, 1.368, 12.012], [7.295, 0.446, 16.704], [9.126, 8.496, 17.742], [1.958, 8.502, 17.488], [0.96, 0.691, 13.73], [2.873, 3.016, 12.415], [3.46, 9.164, 16.61], [5.903, 9.891, 11.329], [1.397, 8.56, 12.36], [9.241, 5.221, 14.735], [5.791, 1.127, 15.904], [4.403, 0.652, 12.164], [9.248, 10.379, 16.548], [7.445, 1.647, 18.828], [3.412, 6.686, 13.65], [9.186, 7.2, 15.957], [1.838, 1.533, 17.509]]}, "structure_after_r2SCAN": {"cell_angstrom": [10.5, 10.5, 29.0], "elements": "O O O Si O O Si Si O O O O O O Si O O Si Si O O O Si O O Si Si Si Si O O O Si Si O O O O O O O O O Si O Si O O O O O O Si Si Si O Si O Si O Si O O Si O Si Si O O O O O O O Hf Hf O O O Hf O O O Hf O Hf Hf O O O O Hf O Hf O O Hf O Hf O Hf O O Hf O Hf O O O O O O Hf O O O O Hf Hf Hf O O O O O Hf O Hf O O O Hf Hf Hf O O Hf O Hf O O O O O O Ti O O O O O O O O O Ti Lu O O Ti O Lu Lu Ti Lu O", "tags": "0101010001001100011110011111000000101000011100110011001110000000111100112121111221111222211111112111122221221222211122112221111212112112212211211111111111111111111111", "positions_angstrom": [[1.491, 1.993, 8.746], [3.204, 5.501, 12.266], [9.067, 2.102, 5.24], [6.001, 8.808, 14.459], [9.126, 8.83, 7.398], [4.895, 7.816, 16.983], [10.117, 4.784, 8.122], [3.852, 3.66, 6.409], [1.049, 8.034, 7.465], [4.898, 8.455, 10.268], [8.272, 7.332, 5.398], [5.706, 0.946, 7.967], [7.567, 2.201, 9.582], [0.334, 10.252, 8.3], [5.2, 6.271, 7.024], [8.322, 10.027, 5.203], [3.523, 3.583, 7.969], [0.758, 0.704, 9.48], [2.248, 4.293, 11.733], [2.252, 4.149, 10.14], [0.724, 4.675, 12.135], [2.605, 4.09, 5.497], [10.39, 8.672, 8.4], [1.69, 10.268, 10.469], [10.02, 8.732, 14.931], [8.605, 1.849, 10.772], [6.744, 2.331, 12.92], [9.82, 4.647, 11.295], [1.323, 4.971, 5.872], [8.034, 4.657, 5.594], [4.728, 7.453, 6.018], [4.507, 6.543, 8.471], [7.152, 0.854, 8.718], [3.943, 8.838, 6.314], [2.5, 7.69, 9.992], [4.949, 4.838, 6.32], [10.027, 4.968, 9.727], [9.481, 3.463, 7.418], [6.614, 1.457, 5.522], [8.233, 0.871, 7.499], [0.058, 4.29, 5.132], [7.282, 10.166, 9.744], [4.804, 7.665, 14.186], [3.905, 7.901, 9.164], [1.112, 4.947, 7.5], [1.286, 8.006, 5.852], [9.924, 1.024, 10.364], [3.841, 2.13, 10.11], [4.82, 10.1, 5.887], [6.773, 6.34, 7.285], [9.247, 3.171, 11.393], [-0.011, 8.248, 9.964], [9.26, 3.594, 5.801], [5.319, 1.043, 6.377], [2.768, 2.931, 9.196], [7.505, 5.816, 16.601], [4.138, 2.086, 11.706], [9.29, 6.03, 7.483], [9.034, 8.709, 5.773], [0.013, 8.662, 5.124], [8.076, 6.075, 6.401], [2.578, 8.879, 5.464], [1.52, 6.485, 5.375], [8.101, 0.973, 5.876], [7.038, 8.051, 15.461], [1.431, 8.661, 10.701], [8.056, 5.004, 13.545], [8.738, 5.536, 12.153], [3.565, 8.89, 7.893], [4.25, 2.17, 5.981], [5.503, 2.958, 12.093], [10.027, 1.466, 15.671], [6.682, 4.898, 23.021], [5.275, 5.11, 17.714], [3.97, 5.136, 23.121], [2.051, 8.109, 19.286], [0.307, 7.098, 19.682], [5.488, 1.85, 17.557], [9.006, 5.457, 18.782], [4.086, 1.233, 23.16], [7.994, -0.216, 23.163], [3.86, 9.963, 18.108], [0.189, 5.586, 16.791], [8.753, 7.348, 19.474], [2.45, 4.772, 17.744], [6.751, 6.826, 22.335], [1.188, 3.092, 21.552], [5.048, 6.848, 23.554], [10.268, 3.016, 23.14], [9.214, 0.566, 18.26], [3.878, 7.136, 19.341], [1.942, 5.168, 15.879], [6.722, 9.313, 13.183], [3.623, 1.59, 18.014], [8.016, 0.944, 20.846], [3.911, 5.39, 15.102], [9.344, 8.606, 22.956], [2.115, 5.651, 20.114], [3.865, 4.965, 19.2], [2.263, 9.725, 15.292], [0.355, 1.381, 18.848], [7.81, 7.584, 23.728], [8.097, 5.709, 21.19], [8.96, 4.635, 22.715], [5.477, 1.482, 21.728], [9.565, 3.372, 16.026], [2.5, 1.642, 22.079], [4.68, 4.923, 21.306], [3.963, 2.982, 19.38], [2.116, 4.548, 22.558], [2.765, 10.025, 23.32], [8.269, 8.539, 21.246], [6.172, 3.404, 21.573], [10.273, 3.194, 17.882], [3.027, 8.948, 20.988], [7.845, 3.173, 17.052], [10.043, 6.295, 23.201], [3.959, 8.462, 22.79], [5.398, 8.338, 19.028], [5.779, 6.278, 15.791], [4.417, 3.183, 23.635], [5.278, 10.043, 23.281], [7.805, 2.823, 22.619], [1.253, 3.42, 15.283], [1.267, 10.041, 19.52], [7.222, 4.672, 18.211], [3.646, 1.657, 15.922], [9.171, 1.328, 22.497], [6.863, 3.339, 19.738], [-0.008, -0.122, 23.108], [6.206, -0.415, 19.563], [1.648, 1.371, 15.27], [6.614, -0.357, 21.655], [0.507, 4.877, 18.852], [1.399, 3.062, 19.596], [2.663, 6.876, 23.016], [1.473, -0.254, 21.587], [6.79, 6.977, 19.126], [1.08, 6.353, 21.809], [5.584, 8.297, 21.387], [0.122, 1.336, 20.975], [-0.124, 4.651, 21.075], [0.622, 8.322, 21.924], [1.862, 6.794, 14.575], [6.212, 1.656, 14.284], [1.004, 9.201, 13.94], [6.722, 5.738, 14.033], [7.772, 3.413, 13.528], [4.993, 9.851, 15.297], [7.627, 1.29, 12.012], [7.097, 0.278, 16.595], [9.022, 8.243, 17.706], [2.148, 8.002, 17.336], [0.911, 0.433, 13.638], [2.854, 2.91, 12.4], [3.474, 9.016, 16.568], [5.958, 9.835, 11.31], [1.408, 8.392, 12.318], [9.232, 5.043, 14.709], [5.618, 1.043, 15.82], [4.44, 0.598, 12.143], [9.005, 10.092, 16.369], [7.261, 1.3, 18.725], [3.414, 6.526, 13.706], [9.164, 6.952, 15.914], [1.673, 1.179, 17.362]]}, "run_times": ["melt and quench of 2 cells with the learned potential PET-MAD, 64 runs (166 atoms): 2,174 to 5,168 s each on 4 vCPUs (AMD EPYC, Intel Xeon).", "r²SCAN relaxation, 128 runs (166 atoms): 127 to 1,199 s each on 16 vCPUs (AMD EPYC, Intel Xeon).", "HSE06 single point, 3 runs (166 atoms): 508 to 997 s each on 16 vCPUs (AMD EPYC, Intel Xeon)."]}